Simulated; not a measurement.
{"formula": "KAsO2", "space_group": "Pbcm", "property": "spin–orbit splittings at the band edges", "method": {"name": "r²SCAN with spin–orbit coupling", "program": "dft", "known_error": "In our tests on 11 semiconductors with no atom heavier than tellurium, r²SCAN's split-off energies were typically 5% under the measured ones (in Carrier and Wei, arXiv:cond-mat/0403409), while its gaps are usually too narrow, and its spin splittings have had only one test against measurement (Sakano et al., arXiv:1205.3005)."}, "notes": ["The bands, and so the gap, were made self-consistent with spin–orbit coupling, with no atom moved.", "The crystal has an inversion, which with time reversal keeps every level twofold, so no band's spins are split.", "Coordinates of k are in the reciprocal axes of the conventional cell.", "The remaining notes are on the crystal's structure and ground state.", "The gap in r²SCAN is typically 20 to 30% too narrow, by our tests."], "structure": {"cell": {"a": 7.189, "b": 7.434, "c": 5.393}, "sites": [["K", "4d", 0.1351, 0.0947, 0.25], ["As", "4d", 0.3535, 0.6245, 0.25], ["O", "4c", 0.765, 0.25, 0], ["O", "4d", 0.2133, 0.4423, 0.25]], "relaxed_in": "r²SCAN", "starting_structure": "a measured one from the Crystallography Open Database"}, "values": {"r²SCAN_gap_without_the_coupling_eV": 4.25, "r²SCAN_gap_with_the_coupling_eV": 4.25, "valence_top_at": "near k = (0.5, 0, 0.46)", "conduction_bottom_at": "zone-boundary point k = (0.5, 0, 0)", "valence_spin_splitting_meV": 0, "valence_spin_splitting_coefficient_α_eV_Å": 0, "conduction_spin_splitting_meV": 0, "conduction_spin_splitting_coefficient_α_eV_Å": 0}, "ground_state": {"method": "r²SCAN", "program": "dft", "energy_above_hull_meV_per_atom": 0, "magnetic_order": "none"}, "notes_on_the_results": {"notes": ["Without the coupling, neither edge is a threefold level that lies clear of the other bands, so no split-off energy is given."]}, "run_times": {"this_property": ["r²SCAN+SOC single point with band energies (16 atoms, 54 k-points, with a search for the band edges over many further k-points): 14 s on 16 vCPUs (AMD EPYC)."]}}